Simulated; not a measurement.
{"formula": "YSc2Pt", "space_group": "Immm", "property": "orbital make-up of the electronic states", "method": {"name": "r²SCAN, with Löwdin's projections of the states", "program": "our DFT code", "known_error": "In our tests on 61 crystals, our DFT code and VASP agreed within 0.05 eV on a centre and 1 point on a share nine times in ten, but another choice of orbitals often changes a share by 10 to 60% of itself, and typically moves a centre by 0.1 eV, or by 0.3 for an early metal's d and 0.7 for a metal's p."}, "notes": ["Our DFT code projects the states on free atoms' orbitals, made orthogonal by Löwdin's method, and our own script averages over energy, so counts and shares are approximate.", "A shell's centre is the mean energy of the middle 80% of its filled states, over all its element's atoms, and its marks are the means around their 10% and 90% points. Its count includes its share of the bonds, so a formally empty shell has one too.", "Energies are from the Fermi level, and states are counted down to −12 eV, or −17 for Y 4d and Sc 3d. A shell may have gaps between its marks, so its centre is a mean and needn't be a level. Weight in a distant band can pull a mark far out, and the centre too.", "Densities of states are of both spins, and are converged to about 5%, except beside narrow peaks and in dips. Those at the Fermi level are averaged over about 0.1 eV, so beside a steep edge they take in its tail.", "The rest of the states lies in shells that aren't named, such as most elements' outer s, or in no orbital, as between the atoms. Most metals' empty p shells aren't projected on, so their neighbours' counts and shares take in part of that weight.", "The d shells of Y and Sc are wide enough to take in part of the neighbours' states, so their weight in the filled states and at the Fermi level can be too high.", "These states are calculated without spin–orbit coupling, which would split Pt 5d."], "structure": {"cell": {"a": 3.469, "b": 5.04, "c": 10.574}, "sites": [["Y", "2a", 0, 0, 0], ["Sc", "4j", 0.5, 0, 0.2978], ["Pt", "2c", 0.5, 0.5, 0]], "relaxed_in": "r²SCAN", "starting_structure": "a calculated one from the Alexandria database"}, "values": {"filled_shells": {"Y 4d": {"electrons_per_atom": 2.1, "centre_eV": -1.89, "lower_mark_eV": -4.3, "upper_mark_eV": -0.3}, "Sc 3d": {"electrons_per_atom": 1.8, "centre_eV": -1.31, "lower_mark_eV": -4.0, "upper_mark_eV": -0.2}, "Pt 5d": {"electrons_per_atom": 9.0, "centre_eV": -3.82, "lower_mark_eV": -4.3, "upper_mark_eV": -3.0}}, "states_at_the_fermi_level_per_eV_per_atom": 1.07, "mean_states_per_eV_per_atom_in_ranges_from_the_fermi_level": {"−1.5 to 0 eV": 0.78, "−0.3 to 0 eV": 1.07, "0 to 0.3 eV": 0.86, "0 to 1.5 eV": 1.19}, "shares_at_the_fermi_level_percent": {"Sc 3d": 53, "Y 4d": 21, "Pt 5d": 4, "the rest": 22}, "states_at_the_fermi_level_per_eV_per_atom_of_its_element": {"Y 4d": 0.89, "Sc 3d": 1.12, "Pt 5d": 0.18}}, "ground_state": {"method": "r²SCAN", "program": "our DFT code", "energy_above_hull_meV_per_atom": 102, "magnetic_order": "none"}, "notes_on_the_results": {"notes": ["Within 1.5 eV of the Fermi level the density of states, per eV and atom and averaged over about 0.1 eV, is highest (1.88) at +1.00 eV. Within 1.5 eV of the Fermi level it is lowest (0.36) at the lower end of that range."]}, "run_times": {"this_property": ["Our DFT code, r²SCAN single point with density of states (4 atoms, 11×11×11 k-mesh, 20×20×20 k-mesh for the density of states): 26 s on 16 vCPUs (Intel Xeon)."]}}